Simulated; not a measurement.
{"formula": "K2CoBr2F2", "space_group": "C2/m", "property": "orbital make-up of the electronic states", "method": {"name": "r²SCAN+U (U = 2.3 eV on Co), with Löwdin's projections of the states", "program": "our DFT code", "known_error": "In our tests on eleven compounds of Cr to Ni, VASP's U, which acts on other orbitals than our DFT code's, gave the d states 1 to 9 points more of the valence edge, in one made the lowest empty state another band's, and moved the d states' centre up by up to 0.4 eV and the anion's p down by up to 0.6 in the five where those were compared, while another choice of orbitals often changes a share by 10 to 60% of itself."}, "notes": ["Our DFT code projects the states on free atoms' orbitals, made orthogonal by Löwdin's method, and our own script averages over energy, so counts and shares are approximate.", "A shell's centre is the mean energy of the middle 80% of its filled states, over all its element's atoms, and its marks are the means around their 10% and 90% points. Its count includes its share of the bonds, so a formally empty shell has one too.", "What a shell has below the lowest energy that is counted, as in the 2s bands of N, O and F, is left out, so its count can be short.", "Energies are from the valence-band top, and states are counted down to −12 eV, or −17 for K 3p. A shell may have gaps between its marks, so its centre is a mean and needn't be a level. Weight in a distant band can pull a mark far out, and the centre too.", "The U lowers the filled states of the shell that it acts on and raises the empty ones, so these figures depend on its size.", "The shares of the highest filled and the lowest empty state are means over any states that are degenerate with them. Those within 0.3 eV can differ, since a flatter band nearby can outweigh that state.", "The rest of the states lies in shells that aren't named, such as most elements' outer s, or in no orbital, as between the atoms. Most metals' empty p shells aren't projected on, so their neighbours' counts and shares take in part of that weight.", "These states are calculated without spin–orbit coupling, which would split Br 4p.", "The remaining notes are on the crystal's structure and ground state.", "In our tests on five chlorides and bromides, the gap in r²SCAN with a U was up to 1.5 eV too narrow. We have tested no fluoride, whose gap may be several eV too narrow.", "r²SCAN+U can choose the wrong magnetic order, or give one to a crystal that really has none."], "caution": "The crystal's structure or ground state is in some doubt; see the notes after the results.", "values": {"filled_shells": {"K 3p": {"electrons_per_atom": 6.0, "centre_eV": -11.58, "lower_mark_eV": -11.7, "upper_mark_eV": -11.5}, "Co 3d": {"electrons_per_atom": 7.2, "centre_eV": -2.62, "lower_mark_eV": -4.8, "upper_mark_eV": -0.3}, "Br 4p": {"electrons_per_atom": 5.7, "centre_eV": -1.34, "lower_mark_eV": -3.1, "upper_mark_eV": -0.5}, "F 2p": {"electrons_per_atom": 5.8, "centre_eV": -2.96, "lower_mark_eV": -4.3, "upper_mark_eV": -1.3}}, "shares_within_0.3_eV_of_the_valence_band_top_percent": {"Co 3d": 51, "Br 4p": 36, "F 2p": 12, "the rest": 1}, "shares_within_0.3_eV_of_the_conduction_band_bottom_percent": {"Co 3d": 94, "F 2p": 4, "Br 4p": 1, "the rest": 2}, "shares_of_the_highest_filled_state_percent": {"Co 3d": 60, "Br 4p": 31, "F 2p": 8, "the rest": 1}, "shares_of_the_lowest_empty_state_percent": {"Co 3d": 91, "F 2p": 3, "Br 4p": 1, "the rest": 5}, "other_spins_edge_below_the_valence_band_top_eV": 0.11, "other_spins_edge_above_the_conduction_band_bottom_eV": 1.21, "top_and_bottom_have_opposite_spins": false}, "structure": {"cell": {"a": 12.605, "b": 4.002, "c": 7.415, "beta": 121.72}, "sites": [["K", "4i", 0.1874, 0, 0.733], ["Co", "2a", 0, 0, 0], ["Br", "4i", 0.4513, 0, 0.7164], ["F", "4i", 0.1705, 0, 0.0713]], "relaxed_in": "r²SCAN+U (U = 2.3 eV on Co)", "starting_structure": "a calculated one from the Alexandria database"}, "ground_state": {"method": "r²SCAN+U", "program": "our DFT code", "energy_above_hull_meV_per_atom": 39, "magnetic_order": "ferromagnetic", "kind_of_order_is_decided_in_this_method": false}, "notes_on_the_results": {"notes": ["The highest energy at which K 3p holds most of the states is −11.46 eV, and the next band begins 6.05 eV above that.", "The remaining notes are on the crystal's structure and ground state.", "The magnetic order is undecided, since the lowest states are too close to rank with confidence.", "The electrons with a U may settle in several states, and this is the lowest that a search found in this cell."]}, "run_times": {"this_property": ["Our DFT code, r²SCAN+U single point with density of states (7 atoms, 7×7×7 k-mesh, 16×16×16 k-mesh for the density of states, spin-polarised): 1.9 min on 16 vCPUs (Intel Xeon)."]}}